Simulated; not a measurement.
{"step": "SiH2Cl2* → SiHCl2* + H*", "covered_by": "acac*, 5 in the cell, or 3.4 a nm²", "abbreviations": {"acac": "acetylacetonate, C5H7O2"}, "face": "CoSi₂(111)", "about": "Part of a network of reactions for the thermal atomic layer deposition of CoSi2 on itself. The slab was cut from the crystal at rev-vdW-DF2's lattice (a = 5.349 Å), and is 10.7 Å thick, with its lowest 50% of atoms held and Si outermost. In rev-vdW-DF2 it had the lowest surface energy of 18 endings of 9 low-index faces that aren't polar, each in its smallest cell, at chemical potentials midway between those of the film's equilibria with its two neighbouring solids. In rev-vdW-DF2's tests of this slab with Cl, CO and an adatom, a finer k-mesh than the energies' moved an energy of adsorption by up to 0.02 eV (1.6%), a wider cell (where the site was the same) by 0.01 eV (1.2%), and more held layers by 0.09 eV (7.5%), where the percentages are of those energies' mean size.", "method": "Plane-wave PAW DFT in our DFT code. rev-vdW-DF2 made the structures and vibrations, from starts that learned potentials proposed, and r²SCAN+rVV10, optB88-vdW and RPBE are single points on those structures. optB88-vdW is close kin to rev-vdW-DF2, so their agreement shows little. RPBE has no dispersion, so it binds large fragments too weakly, to the slab and to each other. A star marks what is adsorbed. Energies are electronic, with no zero-point energy unless they say so. PET-MAD ran with D3 dispersion. The slab is Co48Si96, with its lowest 72 atoms held, in a cell of 1.49 nm² by 30 Å, with a dipole correction. Its k-mesh is 2×2 shifted for structures and 3×3 shifted for energies, which are extrapolated from a Gaussian smearing of 0.2 eV. Each energy had a search for lower electronic states. rev-vdW-DF2's also tested for a magnet, and the other methods have spin only where it found one. In a bond or a structure the slab's atoms are marked (s) and the layer's (l), and z is from the slab's highest atom under the layer alone. Atoms count as bonded within 1.22 times the sum of their covalent radii plus 0.1 Å, and hollows of different stacking aren't told apart. Wavenumbers are with the slab held still, so by the reduced mass the stretch of a bond to one of its atoms is too low, by up to about half where that atom is much the lighter. The layer is held still too, so the stretch of a heavy atom's bond to one of its light atoms can be several times too low. The layer's copies are spectators, and whatever the equation names is added to them. Every structure has that same count, which stay whole on the slab but are arranged anew, and its energy is taken against the layer alone, as its own search arranged it, which needn't be the lowest way. What is added can squeeze the spectators into the rest of a small cell, which can cost more than on a wide face at this coverage. Only a metal atom that is added, bare or in a complex, may bond to spectators, and not if one of its ligands is their like. Any other bond to one counts as another species, and so as another step. Whether such a layer would form, or last at a process's temperature, isn't tested here. Each reactant and product is at its lowest found, in a cell of its own with the whole layer. But SiH2Cl2* was sought by landing the free molecule, so a lower form may lie behind a barrier. A path may pass through such a form, and the values still count from the given one.", "the_layer_alone_in_rev-vdW-DF2": {"copies_by_their_bonds": {"O to 1 Si (×2)": 5}}, "search": "The learned potential PET-MAD began 18 scans and 40 guesses with the bonds half made, tried tops in 160 further arrangements of the spectators, and refined the lowest. Another search began from a low pose of SiH2Cl2* that DFT had relaxed. DFT tried only the lowest few paths, and a lower one may exist. Moves between sites, of the spectators too, are taken to be faster than the step.", "known_errors": ["Against 15 barriers of small molecules on Ru, Rh, Ir and NiAl, derived from measurements (three are those of functionals that match molecular beams, one of them RPBE), the mean absolute error was 0.41 eV (46% of the mean size) in rev-vdW-DF2, 0.50 (55%) in r²SCAN+rVV10, 0.35 (39%) in optB88-vdW and 0.16 (18%) in RPBE. On average rev-vdW-DF2 put the 7 from the gas 0.56 eV (77%) too low, the 5 splittings on the surface 0.29 eV (31%) too low and the 3 recombinations 0.28 eV (22%) too high. In rev-vdW-DF2, 29 differences between them of over 0.2 eV (0.87 on average) were 58% off, and 86% had the right sign. So rev-vdW-DF2 missed our pass mark (0.2 eV and 25%, with differences under 50% off and 85% right in sign). RPBE met it. Trends between faces are barely tested. No measured case had a halogen, a precursor or a large ligand, or was on Mo or a silicide.", "That check is of clean faces. Among spectators only two values were checked, water's binding among O on Ru and CO's barrier to burning among O on Rh (with 0.44 of a layer, against the measured 0.5), and the mean absolute error was 0.18 eV (20% of the mean size) in rev-vdW-DF2, 0.33 (37%) in r²SCAN+rVV10, 0.18 (21%) in optB88-vdW and 0.27 (30%) in RPBE. These are too few for a pass.", "A lower arrangement may exist. A fragment that is no step's reactant has seldom had such a start.", "Of 161 random states and tops on covered faces, a search twice as long from another seed found one lower by over 0.1 eV for 29 (18%), by 1.12 eV at most, and only a higher one for 25. It found one for 1 of the 2 that had none.", "In 14 random cases with no spin in the narrower cells, VASP's r²SCAN+rVV10 gave the saddles' heights over their two ends within 0.008 eV of this program's on average (1.0% of their mean size), and 0.04 eV at worst."], "outcome": "The top is a saddle that was converged on DFT's forces, with a negative curvature along its mode. DFT relaxations from its two sides gave the structures before and after it. Those could stop at 0.05 eV/Å, so either may be a shelf and no true minimum.", "top_above_the_reactants_eV": {"covered": {"r²SCAN+rVV10": 1.99, "optB88-vdW": 0.97, "RPBE": 2.1}, "clean": {"rev-vdW-DF2": 0.35, "r²SCAN+rVV10": 0.26, "optB88-vdW": 0.4, "RPBE": 0.36}}, "top_above_the_free_molecule_eV": {"covered": {"r²SCAN+rVV10": 1.73, "optB88-vdW": 0.6, "RPBE": 2.24, "signs": "agree"}, "clean": {"rev-vdW-DF2": -0.01, "r²SCAN+rVV10": -0.1, "optB88-vdW": -0.04, "RPBE": 0.55}}, "top_above_the_products_eV": {"covered": {"r²SCAN+rVV10": 3.38, "optB88-vdW": 0.62, "RPBE": 0.81}, "clean": {"rev-vdW-DF2": 1.39, "r²SCAN+rVV10": 1.54, "optB88-vdW": 1.28, "RPBE": 1.13}}, "reaction_energy_eV": {"covered": {"r²SCAN+rVV10": -1.4, "optB88-vdW": 0.35, "RPBE": 1.3, "signs": "differ"}, "clean": {"rev-vdW-DF2": -1.04, "r²SCAN+rVV10": -1.28, "optB88-vdW": -0.88, "RPBE": -0.76}}, "rise_of_the_top_from_the_clean_face_eV": {"r²SCAN+rVV10": 1.84, "optB88-vdW": 0.64, "RPBE": 1.7, "signs": "agree"}, "rates": {"about": "By transition-state theory, at kT/h over the highest in free energy of the top and the two sides, with no tunnelling, diffusion or count of equivalent paths. Where two fragments meet, a constant is per site, and is to be multiplied by both coverages. The adsorbate's atoms vibrate harmonically on a rigid slab, with imaginary modes and those under 50 cm⁻¹ raised to that, which understates the entropy of what is loosely bound. They leave out the layer's own vibrations and the entropy of its arrangements.", "°C": [200, 300, 400], "forward": {"rev-vdW-DF2_zero_point_change_to_the_top_eV": -0.13, "rev-vdW-DF2_prefactor_over_the_top_at_300_°C_per_s": "6.8e+11", "log10_rate_constant_per_s": {"rev-vdW-DF2": [0.9, 2.9, 4.3], "r²SCAN+rVV10": [-8.0, -4.5, -2.0], "optB88-vdW": [2.9, 4.5, 5.6], "RPBE": [-9.2, -5.5, -2.9], "range": [12.1, 10.0, 8.5], "range_without_RPBE": [10.9, 9.0, 7.6]}}, "backward": {"rev-vdW-DF2_zero_point_change_to_the_top_eV": -0.1, "rev-vdW-DF2_prefactor_over_the_top_at_300_°C_per_s": "1.7e+13", "log10_rate_constant_per_s": {"rev-vdW-DF2": [0.0, 2.3, 4.0], "r²SCAN+rVV10": [-21.8, -15.7, -11.3], "optB88-vdW": [7.6, 8.6, 9.3], "RPBE": [5.6, 7.0, 7.9], "range": [29.4, 24.3, 20.6], "range_without_RPBE": [29.4, 24.3, 20.6]}}, "from_the_gas": {"about": "Of an ideal gas that is trapped at every collision, and then either leaves or takes this step, on 15 sites a nm². It assumes a free way to where the path begins, which may be a ready hole in the layer, so the real chance may be orders of magnitude lower.", "collisions_per_site_and_s_at_10_Pa": [8000.0, 7300.0, 6700.0], "log10_chance_per_collision_if_the_way_in_is_free": {"rev-vdW-DF2": [-12.6, -10.9, -9.7], "r²SCAN+rVV10": [-21.4, -18.2, -15.9], "optB88-vdW": [-9.4, -8.3, -7.4], "RPBE": [-26.9, -22.7, -19.7], "range": [17.5, 14.4, 12.3], "range_without_RPBE": [12.0, 9.9, 8.5]}}}, "in_rev-vdW-DF2": {"apart": {"SiH2Cl2*": "it lies clear of the slab", "SiHCl2*": "Si to 1 Si", "H*": "H to 1 Co"}, "along_the_path": {"before": {"eV_against_the_top_on_the_structures_mesh": -0.64, "parting_Si2–H4_Å": 1.48, "bonded": "no bond to the slab"}, "top": {"eV_against_the_top_on_the_structures_mesh": 0.0, "parting_Si2–H4_Å": 1.65, "bonded": "no bond to the slab"}, "after": {"eV_against_the_top_on_the_structures_mesh": -0.25, "parting_Si2–H4_Å": 2.45, "bonded": "H to 1 Si; H to 1 Co"}}, "at_the_top": {"bonds_to_the_slab_Å": "none, and the nearest contact is 2.01 Å", "own_bonds_Å": {"Cl1–Si2": 2.12, "Si2–H3": 1.53, "Si2–H4": 1.65, "Si2–Cl5": 2.24}, "bader_charge_e": -0.44, "bader_charges_e": {"Cl1": -0.75, "Si2": 2.02, "H3": -0.6, "H4": -0.38, "Cl5": -0.73}, "work_function_eV": {"the_layer_alone": 2.62, "with_it": 3.08}, "wavenumbers_cm-1": "457i 57 73 81 88 106 168 207 360 465 599 633 800 1284 1897", "to_the_nearest_spectators_Å": ["Cl5–H(l) 2.56", "Cl5–H(l) 2.68", "Cl1–H(l) 2.70"], "structure_Å": "Cl1 0.00 0.00 2.66; Si2 -1.94 -0.85 2.62; H3 -1.74 -2.18 1.88; H4 -2.71 -0.04 1.41; Cl5 -2.08 -1.52 4.75; H(l) -4.24 -0.20 4.41; H(l) -4.02 -3.31 4.32; H(l) -1.21 2.41 2.44"}}, "notes": ["Some of the clean face's values are from a cell of another width.", "On the clean face, the saddle's mode hardly changes the reacting Si–H distance, so it's mainly another motion, such as a turn, a slide or an approach to the slab.", "In RPBE the reactant lies above the free molecule at this structure, so barriers and rates from that state mean little there."], "doubts": ["Some of these results are doubtful; see the notes after them."], "notes_on_the_results": {"doubts": ["In rev-vdW-DF2 1 of 5 starts of SiH2Cl2* didn't stay as they were. The lowest of those bonded to a spectator, or changed or pushed off one, 0.12 eV below the given state, which may be short-lived.", "SiHCl2*, with the layer, moves an atom of the slab by about 0.96 Å, so it doesn't simply lie on the face as that was cut.", "H*, with the layer, moves an atom of the slab by about 1.4 Å, so it doesn't simply lie on the face as that was cut.", "The top, with the layer, moves an atom of the slab by about 1.02 Å, so it doesn't simply lie on the face as that was cut."]}, "run_times": ["a search for a fragment's layers with the learned potential PET-MAD (270 atoms): 12,859 s on 16 vCPUs (AMD EPYC).", "anneals by molecular dynamics, and relaxations with a learned potential, and not DFT (214 atoms): 112 s on one shared H100.", "relaxations with a learned potential, and not DFT (214 atoms): 5 s on one shared H100.", "rev-vdW-DF2 relaxation of a slab in our DFT code, 5 runs (214 atoms): 685 to 1,013 s each on 16 vCPUs (AMD EPYC, Intel Xeon).", "rev-vdW-DF2 single point on a slab in our DFT code, with a search for lower electronic states, 3 runs (214 to 219 atoms): 415 to 589 s each on 32 vCPUs (AMD EPYC, Intel Xeon).", "a search for a fragment's poses with the learned potential PET-MAD (149 atoms): 615 s on 16 vCPUs (AMD EPYC).", "a search for a step's saddles with the learned potential PET-MAD, 3 runs (149 to 219 atoms): 3,892 to 11,440 s each on 16 vCPUs (AMD EPYC, Intel Xeon).", "a search for a fragment's poses among spectators with the learned potential PET-MAD (219 atoms): 2,387 s on 16 vCPUs (Intel Xeon).", "rev-vdW-DF2 search for a saddle and its ends in our DFT code, with the learned potential PET-MAD choosing the steps, 3 runs (219 atoms): 1,597 to 10,086 s each on 16 vCPUs (AMD EPYC, AMD EPYC 9755).", "r²SCAN+rVV10 single point on a slab in our DFT code, with a search for lower electronic states, 2 runs (214 to 219 atoms): 289 to 353 s each on 32 vCPUs (AMD EPYC, Intel Xeon).", "optB88-vdW single point on a slab in our DFT code, with a search for lower electronic states, 2 runs (214 to 219 atoms): 65 to 119 s each on 32 vCPUs (AMD EPYC).", "RPBE single point on a slab in our DFT code, with a search for lower electronic states, 2 runs (214 to 219 atoms): 63 to 68 s each on 32 vCPUs (AMD EPYC, Intel Xeon).", "rev-vdW-DF2 single point on a slab in our DFT code, with a search for lower electronic states (214 atoms): 122 s on 16 vCPUs (Intel Xeon).", "rev-vdW-DF2 relaxation of a held top in our DFT code, with the learned potential PET-MAD choosing the steps (219 atoms): 254 s on 16 vCPUs (AMD EPYC).", "rev-vdW-DF2 force constants of an adsorbate by finite differences in our DFT code (219 atoms): 2,814 s on 16 vCPUs (Intel Xeon)."]}